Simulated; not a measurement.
{"formula": "CaP4O11", "space_group": "P2_1/c", "property": "phonon spectrum", "method": {"name": "harmonic phonons by finite displacements in r²SCAN", "program": "The DFT code for the forces and phonopy 4.13 for the interpolation, with our own scripts for the force constants and sums", "known_error": "In our tests of r²SCAN on insulators without moments, the highest optical frequency at Γ, without any longitudinal shift, was typically 1.3% from the measured one (91 crystals) and the entropy at 298 K 1.2% (62), with nine in ten within about 6 and 4%, but one soft polar mode was 30% too low."}, "notes": ["The force constants are from frozen waves at 8 distinct wavevectors, on a superlattice that is at least 17 Å across.", "The LO–TO splitting is from Born charges and ε∞ found by perturbation theory with r²SCAN.", "The sums over the modes are given whether or not the crystal survives to each temperature, and leave out anharmonicity and thermal expansion.", "An instability between the calculated wavevectors could be missed, as could a weak one to a uniform strain.", "The Debye temperature is that of a Debye spectrum with the same mean frequency, and can lie far from the usual one, which rests on the sound waves.", "The dispersion's lines are in the reciprocal axes of the conventional cell, and run from Γ up to the wave that doubles the primitive cell. A point with * is interpolated, which is least sure for the lowest branches, and can make a real mode imaginary. At ζ = 0 the longitudinal modes have their shift for that direction. Only the lowest and the highest modes are listed, and … stands for the rest.", "Wavevectors q are in the reciprocal axes of the conventional cell.", "The remaining notes are on the crystal's structure and ground state.", "The gap in r²SCAN is typically 20 to 30% too narrow, by our tests."], "structure": {"cell": {"a": 8.617, "b": 12.723, "c": 12.157, "beta": 133.01}, "sites": [["Ca", "4e", 0.0057, 0.0282, 0.2358], ["P", "4e", 0.0019, 0.7128, 0.9073], ["P", "4e", 0.3471, 0.1565, 0.604], ["P", "4e", 0.3478, 0.667, 0.2289], ["P", "4e", 0.3581, 0.504, 0.6699], ["O", "4e", 0.0027, 0.6049, 0.864], ["O", "4e", 0.0277, 0.1939, 0.1759], ["O", "4e", 0.1692, 0.2217, 0.575], ["O", "4e", 0.2195, 0.7338, 0.082], ["O", "4e", 0.2244, 0.6093, 0.2505], ["O", "4e", 0.23, 0.5295, 0.7058], ["O", "4e", 0.2706, 0.0127, 0.0166], ["O", "4e", 0.2839, 0.0933, 0.4792], ["O", "4e", 0.4574, 0.0945, 0.7532], ["O", "4e", 0.4979, 0.5987, 0.2276], ["O", "4e", 0.4921, 0.7464, 0.8552]], "relaxed_in": "r²SCAN", "starting_structure": "a calculated one from the Materials Project"}, "values": {"has_imaginary_modes": false, "highest_frequency_cm-1": 1399, "optical_frequencies_at_gamma_cm-1": [33, 49, 52, 64, 64, 66, 67, 69, 74, 74, 79, 82, 88, 91, 93, 94, 98, 101, 112, 112, 114, 116, 116, 124, 126, 126, 133, 143, 145, 146, 147, 154, 156, 169, 177, 181, 183, 184, 190, 199, 199, 205, 211, 211, 220, 220, 226, 239, 240, 241, 248, 248, 248, 249, 252, 255, 256, 267, 268, 271, 272, 274, 277, 277, 289, 290, 296, 302, 317, 321, 322, 325, 329, 334, 335, 346, 349, 349, 359, 364, 367, 374, 376, 383, 386, 389, 398, 399, 401, 402, 405, 409, 417, 426, 433, 436, 443, 451, 454, 461, 467, 468, 472, 475, 485, 485, 489, 494, 497, 503, 508, 512, 525, 541, 543, 546, 547, 555, 556, 559, 561, 563, 569, 578, 581, 646, 648, 668, 672, 684, 690, 700, 708, 717, 725, 727, 727, 732, 734, 750, 758, 780, 793, 794, 809, 924, 927, 938, 942, 951, 984, 986, 1003, 1005, 1015, 1019, 1042, 1058, 1059, 1075, 1076, 1092, 1096, 1099, 1103, 1151, 1156, 1157, 1162, 1173, 1176, 1180, 1187, 1311, 1314, 1323, 1325, 1330, 1334, 1336, 1337, 1338, 1339, 1346, 1348, 1352, 1359, 1381, 1399], "frequencies_at_zone_boundary_cm-1": {"q = (1/2, 0, 1/2)": [36, 36, 45, 45, 55, 55, 57, 57, 69, 69, 72, 72, 88, 88, 91, 91, 93, 93, 96, 96, 103, 103, 106, 106, 111, 111, 123, 123, 135, 135, 140, 140, 145, 145, 153, 153, 166, 166, 176, 176, 179, 179, 198, 198, 209, 209, 215, 215, 232, 232, 243, 243, 245, 245, 248, 248, 256, 256, 264, 264, 266, 266, 275, 275, 277, 277, 288, 288, 293, 293, 310, 310, 320, 320, 325, 325, 337, 337, 344, 344, 350, 350, 367, 367, 376, 376, 381, 381, 397, 397, 404, 404, 408, 408, 414, 414, 437, 437, 440, 440, 451, 451, 457, 457, 466, 466, 473, 473, 490, 490, 506, 506, 516, 516, 522, 522, 541, 541, 550, 550, 555, 555, 557, 557, 569, 569, 579, 579, 648, 648, 670, 670, 691, 691, 703, 703, 721, 721, 726, 726, 735, 735, 753, 753, 787, 787, 804, 804, 926, 926, 946, 946, 964, 964, 996, 996, 1013, 1013, 1029, 1029, 1071, 1071, 1074, 1074, 1097, 1097, 1112, 1112, 1155, 1155, 1161, 1161, 1177, 1177, 1187, 1187, 1315, 1315, 1319, 1319, 1328, 1328, 1337, 1337, 1340, 1340, 1351, 1351, 1370, 1370, 1392, 1392], "q = (1/2, 0, 0)": [37, 45, 52, 53, 57, 59, 62, 63, 73, 73, 74, 79, 83, 85, 86, 90, 93, 94, 96, 97, 98, 98, 104, 106, 113, 115, 119, 125, 128, 138, 140, 140, 149, 150, 154, 156, 161, 165, 176, 188, 189, 193, 194, 201, 207, 212, 212, 218, 222, 223, 225, 236, 243, 245, 245, 253, 253, 256, 260, 261, 266, 269, 269, 275, 278, 279, 292, 299, 299, 305, 307, 312, 321, 321, 323, 325, 330, 338, 342, 346, 351, 361, 365, 365, 374, 376, 382, 392, 396, 399, 400, 404, 405, 407, 408, 420, 423, 432, 439, 442, 452, 454, 460, 461, 468, 468, 474, 484, 486, 492, 493, 501, 506, 513, 517, 530, 540, 544, 547, 551, 557, 559, 561, 564, 567, 572, 576, 580, 648, 652, 666, 676, 688, 689, 698, 711, 718, 719, 727, 727, 731, 733, 750, 756, 785, 786, 800, 802, 924, 927, 938, 942, 951, 968, 989, 993, 1010, 1022, 1027, 1056, 1064, 1076, 1076, 1077, 1098, 1105, 1105, 1116, 1153, 1158, 1162, 1176, 1176, 1178, 1179, 1188, 1312, 1314, 1317, 1325, 1325, 1327, 1333, 1337, 1338, 1339, 1342, 1349, 1353, 1388, 1391, 1397], "q = (1/2, 1/2, 1/2)": [37, 37, 49, 49, 57, 57, 58, 58, 73, 73, 78, 78, 85, 85, 85, 85, 95, 95, 98, 98, 103, 103, 104, 104, 115, 115, 116, 116, 136, 136, 136, 136, 145, 145, 153, 153, 168, 168, 174, 174, 185, 185, 192, 192, 213, 213, 215, 215, 228, 228, 238, 238, 246, 246, 248, 248, 259, 259, 263, 263, 272, 272, 273, 273, 280, 280, 283, 283, 302, 302, 304, 304, 322, 322, 328, 328, 341, 341, 345, 345, 351, 351, 355, 355, 370, 370, 383, 383, 393, 393, 401, 401, 414, 414, 414, 414, 435, 435, 441, 441, 457, 457, 460, 460, 465, 465, 470, 470, 493, 493, 506, 506, 516, 516, 516, 516, 542, 542, 550, 550, 559, 559, 559, 559, 573, 573, 575, 575, 653, 653, 658, 658, 696, 696, 702, 702, 723, 723, 725, 725, 741, 741, 744, 744, 796, 796, 796, 796, 931, 931, 944, 944, 965, 965, 995, 995, 1015, 1015, 1027, 1027, 1072, 1072, 1072, 1072, 1096, 1096, 1112, 1112, 1157, 1157, 1159, 1159, 1177, 1177, 1185, 1185, 1316, 1316, 1316, 1316, 1328, 1328, 1338, 1338, 1342, 1342, 1343, 1343, 1381, 1381, 1388, 1388], "q = (1/2, 1/2, 0)": [38, 38, 49, 49, 58, 58, 61, 61, 69, 69, 85, 85, 87, 87, 91, 91, 92, 92, 98, 98, 101, 101, 106, 106, 120, 120, 121, 121, 134, 134, 142, 142, 146, 146, 153, 153, 157, 157, 168, 168, 194, 194, 202, 202, 210, 210, 218, 218, 223, 223, 232, 232, 242, 242, 249, 249, 254, 254, 265, 265, 269, 269, 272, 272, 277, 277, 293, 293, 299, 299, 304, 304, 321, 321, 331, 331, 340, 340, 345, 345, 352, 352, 362, 362, 372, 372, 383, 383, 389, 389, 402, 402, 407, 407, 421, 421, 430, 430, 442, 442, 456, 456, 458, 458, 468, 468, 483, 483, 489, 489, 499, 499, 509, 509, 519, 519, 542, 542, 552, 552, 559, 559, 565, 565, 569, 569, 576, 576, 653, 653, 661, 661, 689, 689, 708, 708, 722, 722, 724, 724, 740, 740, 744, 744, 794, 794, 795, 795, 930, 930, 944, 944, 951, 951, 1000, 1000, 1002, 1002, 1054, 1054, 1067, 1067, 1076, 1076, 1096, 1096, 1112, 1112, 1156, 1156, 1168, 1168, 1176, 1176, 1183, 1183, 1313, 1313, 1320, 1320, 1325, 1325, 1332, 1332, 1340, 1340, 1346, 1346, 1374, 1374, 1395, 1395], "q = (0, 1/2, 0)": [40, 40, 42, 42, 46, 46, 63, 63, 69, 69, 73, 73, 80, 80, 83, 83, 91, 91, 94, 94, 98, 98, 109, 109, 114, 114, 122, 122, 124, 124, 145, 145, 148, 148, 163, 163, 171, 171, 187, 187, 193, 193, 197, 197, 204, 204, 209, 209, 218, 218, 238, 238, 244, 244, 250, 250, 257, 257, 261, 261, 266, 266, 268, 268, 278, 278, 292, 292, 295, 295, 305, 305, 324, 324, 330, 330, 340, 340, 346, 346, 348, 348, 362, 362, 370, 370, 383, 383, 392, 392, 400, 400, 405, 405, 417, 417, 431, 431, 441, 441, 458, 458, 467, 467, 478, 478, 487, 487, 494, 494, 496, 496, 499, 499, 519, 519, 543, 543, 547, 547, 555, 555, 563, 563, 571, 571, 582, 582, 653, 653, 657, 657, 694, 694, 709, 709, 721, 721, 723, 723, 740, 740, 749, 749, 789, 789, 802, 802, 930, 930, 948, 948, 985, 985, 996, 996, 1007, 1007, 1035, 1035, 1058, 1058, 1075, 1075, 1093, 1093, 1106, 1106, 1154, 1154, 1159, 1159, 1174, 1174, 1185, 1185, 1312, 1312, 1327, 1327, 1330, 1330, 1338, 1338, 1339, 1339, 1343, 1343, 1372, 1372, 1397, 1397], "q = (0, 0, 1/2)": [41, 41, 51, 51, 54, 54, 59, 59, 74, 74, 74, 74, 83, 83, 86, 86, 94, 94, 97, 97, 102, 102, 105, 105, 112, 112, 118, 118, 127, 127, 147, 147, 149, 149, 159, 159, 175, 175, 180, 180, 187, 187, 197, 197, 207, 207, 219, 219, 227, 227, 232, 232, 242, 242, 249, 249, 250, 250, 257, 257, 270, 270, 272, 272, 278, 278, 288, 288, 297, 297, 311, 311, 323, 323, 325, 325, 335, 335, 346, 346, 348, 348, 366, 366, 380, 380, 380, 380, 399, 399, 404, 404, 407, 407, 413, 413, 436, 436, 439, 439, 453, 453, 455, 455, 467, 467, 475, 475, 488, 488, 508, 508, 515, 515, 524, 524, 541, 541, 546, 546, 555, 555, 564, 564, 568, 568, 578, 578, 647, 647, 670, 670, 691, 691, 701, 701, 723, 723, 726, 726, 734, 734, 754, 754, 786, 786, 802, 802, 926, 926, 944, 944, 965, 965, 998, 998, 1015, 1015, 1040, 1040, 1070, 1070, 1071, 1071, 1095, 1095, 1106, 1106, 1156, 1156, 1163, 1163, 1177, 1177, 1188, 1188, 1316, 1316, 1322, 1322, 1329, 1329, 1336, 1336, 1340, 1340, 1350, 1350, 1364, 1364, 1391, 1391], "q = (0, 1/2, 1/2)": [45, 45, 50, 50, 53, 53, 64, 64, 79, 79, 79, 79, 83, 83, 84, 84, 89, 89, 97, 97, 100, 100, 103, 103, 112, 112, 116, 116, 133, 133, 141, 141, 153, 153, 153, 153, 180, 180, 181, 181, 186, 186, 196, 196, 208, 208, 216, 216, 223, 223, 227, 227, 244, 244, 244, 244, 258, 258, 260, 260, 270, 270, 270, 270, 283, 283, 286, 286, 302, 302, 303, 303, 324, 324, 331, 331, 340, 340, 342, 342, 350, 350, 356, 356, 375, 375, 382, 382, 391, 391, 401, 401, 414, 414, 416, 416, 434, 434, 441, 441, 458, 458, 459, 459, 466, 466, 473, 473, 492, 492, 509, 509, 513, 513, 517, 517, 541, 541, 546, 546, 561, 561, 566, 566, 572, 572, 574, 574, 652, 652, 658, 658, 696, 696, 700, 700, 724, 724, 725, 725, 741, 741, 744, 744, 795, 795, 795, 795, 931, 931, 942, 942, 966, 966, 997, 997, 1025, 1025, 1031, 1031, 1070, 1070, 1071, 1071, 1096, 1096, 1105, 1105, 1159, 1159, 1160, 1160, 1177, 1177, 1186, 1186, 1318, 1318, 1318, 1318, 1329, 1329, 1338, 1338, 1341, 1341, 1341, 1341, 1376, 1376, 1388, 1388]}, "dispersion_cm-1": {"(ζ, 0, 0)": {"ζ = 0": [0, 0, 0, 33, 49, 52, 65, 65, 66, 68, 69, 74, 74, 79, 82, 88, 91, 93, "…", 1348, 1352, 1359, 1382, 1399], "ζ = 1/4*": [35, 39, 46, 48, 48, 59, 59, 62, 67, 69, 74, 79, 79, 83, 83, "…", 1349, 1353, 1377, 1389, 1392], "ζ = 1/2": [37, 45, 52, 53, 57, 59, 63, 63, 73, 73, 74, 79, 83, 85, 86, "…", 1349, 1353, 1388, 1391, 1397]}, "(0, ζ, 0)": {"ζ = 0": [0, 0, 0, 33, 49, 52, 64, 65, 66, 67, 69, 74, 75, 79, 82, 88, 91, "…", 1352, 1353, 1381, 1395, 1399], "ζ = 1/4*": [22, 22, 33, 38, 49, 53, 59, 66, 68, 68, 71, 72, 77, 79, 79, "…", 1347, 1363, 1379, 1396, 1398], "ζ = 1/2": [40, 40, 42, 42, 46, 46, 63, 63, 69, 69, 73, 73, 80, 80, 83, 83, 91, 91, 94, 94, 98, 98, 109, 109, 114, 114, 122, 122, 124, 124, "…", 1338, 1338, 1339, 1339, 1343, 1343, 1372, 1372, 1397, 1397]}, "(0, 0, ζ)": {"ζ = 0": [0, 0, 0, 33, 49, 52, 65, 65, 66, 67, 69, 74, 74, 79, 82, 88, 91, 93, "…", 1352, 1359, 1364, 1382, 1399], "ζ = 1/4*": [25, 29, 44, 51, 52, 54, 60, 61, 66, 67, 71, 75, 77, 80, 85, "…", 1351, 1361, 1365, 1385, 1396], "ζ = 1/2": [41, 41, 51, 51, 54, 54, 59, 59, 74, 74, 74, 74, 83, 83, 85, 85, 94, 94, 97, 97, 102, 102, 105, 105, 112, 112, 118, 118, 127, 127, "…", 1336, 1336, 1340, 1340, 1350, 1350, 1364, 1364, 1391, 1391]}}, "density_of_states": {"bin_width_cm-1": 100, "percent_of_modes": [11, 12, 14, 11, 11, 9, 3, 7, 1, 4, 5, 5, 0, 8]}, "mean_frequency_cm-1": 536, "mean_frequency_by_element_cm-1": {"Ca": 228, "P": 636, "O": 528}, "debye_temperature_of_the_mean_frequency_K": 1029, "widest_gap_cm-1": 120, "branch_groups": [{"branches": 128, "range_cm-1": [0, 582], "kinetic_energy_percent": {"O": 71, "P": 20}}, {"branches": 4, "range_cm-1": [646, 676], "kinetic_energy_percent": {"O": 62, "P": 38}}, {"branches": 12, "range_cm-1": [684, 765], "kinetic_energy_percent": {"P": 52, "O": 48}}, {"branches": 4, "range_cm-1": [780, 809], "kinetic_energy_percent": {"P": 60, "O": 40}}, {"branches": 16, "range_cm-1": [924, 1082], "kinetic_energy_percent": {"O": 79, "P": 21}}, {"branches": 4, "range_cm-1": [1091, 1119], "kinetic_energy_percent": {"O": 86, "P": 14}}, {"branches": 8, "range_cm-1": [1151, 1191], "kinetic_energy_percent": {"O": 78, "P": 22}}, {"branches": 16, "range_cm-1": [1311, 1399], "kinetic_energy_percent": {"O": 57, "P": 42}}], "zero_point_energy_meV_per_atom": 99.8, "vibrational_free_energy_meV_per_atom": {"50 K": 99, "100 K": 98, "200 K": 90, "298 K": 75, "600 K": 2, "1000 K": -145}, "vibrational_entropy_J_per_K_mol_atoms": {"50 K": 1.6, "100 K": 4.8, "200 K": 11.1, "298 K": 16.6, "600 K": 29.4, "1000 K": 40.8}, "isochoric_heat_capacity_J_per_K_mol_atoms": {"50 K": 2.9, "100 K": 6.5, "200 K": 12.0, "298 K": 15.5, "600 K": 20.9, "1000 K": 23.2}, "isochoric_specific_heat_at_298_K_J_per_g_K": 0.729, "mean_on_site_force_constant_N_per_m": {"Ca": 144, "P": 1046, "O": 409}, "rms_displacement_along_one_axis_at_298_K_Å": {"Ca": 0.096, "P": 0.098, "O": 0.135}, "rms_displacement_along_one_axis_at_0_K_Å": {"Ca": 0.049, "P": 0.045, "O": 0.066}, "rms_displacement_by_axis_at_298_K_Å": {"Ca": {"a": 0.098, "b": 0.099, "c": 0.089}, "P": {"a": 0.103, "b": 0.093, "c": 0.11}, "O": {"a": 0.141, "b": 0.126, "c": 0.145}}}, "ground_state": {"method": "r²SCAN", "program": "dft", "energy_above_hull_meV_per_atom": 0, "magnetic_order": "none"}, "notes_on_the_results": {"notes": ["The optical frequencies at Γ are without the shift of the longitudinal modes, which takes none above the highest.", "The zone's boundary is listed only where a wave doubles the cell. The softest mode there has 73% of its kinetic energy on O and 23% on P. O moves furthest."]}, "run_times": {"this_property": ["r²SCAN single point, 434 runs: from 17 s (64 atoms, 16 k-points) to 2.4 min (128 atoms, 8 k-points) on 16 vCPUs, summing to 7.9 h.", "r²SCAN DFPT permittivity and Born charges with their ground state (64 atoms, 12 k-points, further k-points of its own for the field's response): 72 s on 16 vCPUs (Intel Xeon).", "phonopy, phonon spectrum and thermal properties from given force constants (64 atoms): 19 s on 4 vCPUs (AMD EPYC).", "phonopy, phonon density of states from given force constants (64 atoms): 6 s on 4 vCPUs (AMD EPYC).", "phonopy, phonon dispersion from given force constants (64 atoms): 2 s on 4 vCPUs (AMD EPYC).", "Together these used 127 vCPU-hours."]}}